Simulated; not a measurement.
{"formula": "C13H13BrN2O5", "space_group": "P2_1", "property": "band gap", "method": {"name": "HSE06, without phonons or spin–orbit coupling, but for the values that name the coupling", "program": "dft", "known_error": ""}, "notes": ["HSE06's band edges were sought on its k-mesh, at points where the ground state's bands lie at or near their edges, and where its own levels pointed to a narrower gap. So a place that symmetry doesn't fix is usually taken from those bands, and is only rough.", "Coordinates of k are in the reciprocal axes of the conventional cell."], "caution": "The crystal's structure or ground state is in some doubt; see the notes after the results.", "structure": {"cell": {"a": 5.346, "b": 17.015, "c": 7.327, "beta": 93.42}, "sites": [["C", "2a", 0.0029, 0, 0.2373], ["C", "2a", 0.0124, 0.447, 0.4375], ["C", "2a", 0.0543, 0.6604, 0.1236], ["C", "2a", 0.0364, 0.0959, 0.9752], ["C", "2a", 0.0261, 0.4239, 0.873], ["C", "2a", 0.082, 0.5719, 0.8697], ["C", "2a", 0.1156, 0.4968, 0.5811], ["C", "2a", 0.2604, 0.7028, 0.0727], ["C", "2a", 0.2868, 0.6152, 0.8188], ["C", "2a", 0.3131, 0.8572, 0.6491], ["C", "2a", 0.3161, 0.544, 0.5454], ["C", "2a", 0.378, 0.6794, 0.9182], ["C", "2a", 0.5086, 0.8111, 0.5549], ["H", "2a", 0.0472, 0.8737, 0.2052], ["H", "2a", 0.066, 0.9268, -0.0018], ["H", "2a", 0.1815, 0.8195, 0.7167], ["H", "2a", 0.1955, 0.0627, 0.9317], ["H", "2a", 0.2066, 0.0042, 0.2631], ["H", "2a", 0.3307, 0.753, 0.1504], ["H", "2a", 0.357, 0.5131, 0.2864], ["H", "2a", 0.3966, 0.8977, 0.7509], ["H", "2a", 0.4239, 0.7624, 0.4765], ["H", "2a", 0.3519, 0.2879, 0.3445], ["H", "2a", 0.3942, 0.3492, 0.5375], ["H", "2a", 0.4438, 0.0894, 0.6294], ["H", "2a", 0.5409, 0.7106, 0.8759], ["O", "2a", 0.0834, 0.4426, 0.2804], ["O", "2a", 0.1785, 0.9026, 0.5087], ["O", "2a", 0.4163, 0.5965, 0.6674], ["O", "2a", 0.3283, 0.3344, 0.9769], ["O", "2a", 0.4529, 0.4533, 0.9338], ["N", "2a", 0.2902, 0.4025, 0.9309], ["N", "2a", 0.4389, 0.5443, 0.3919], ["Br", "2a", 0.0998, 0.1922, 0.6607]], "relaxed_in": "r²SCAN+rVV10", "starting_structure": "a measured one from the Crystallography Open Database"}, "values": {"band_gap_eV": 3.35, "gap_type": "indirect", "valence_top_at": "zone-boundary point k = (0.5, 0, 0)", "conduction_bottom_at": "Γ", "least_direct_gap_eV": 3.39, "least_direct_gap_at": "near k = (0.29, 0, 0.06)", "band_gap_with_spin_orbit_eV": 3.35}, "ground_state": {"method": "r²SCAN+rVV10", "program": "dft", "energy_above_hull_meV_per_atom": 341, "band_gap_eV": 2.3, "magnetic_order": "none"}, "notes_on_the_results": {"notes": ["Spin–orbit coupling doesn't change the gap in r²SCAN on this structure, and so is taken not to change HSE06's.", "The remaining notes are on the crystal's structure and ground state.", "The crystal's relaxation moved far from the starting structure.", "Its volume ends 7% smaller than in the measured structure from which it began. The calculation leaves out thermal and zero-point expansion."]}, "run_times": {"this_property": ["HSE06 single point with band energies (68 atoms, 18 k-points, bands at 7 k-points): 48 s on 32 vCPUs (Intel Xeon).", "r²SCAN single point, 2 runs (68 atoms): 9 s (16 k-points) and 25 s (72 k-points) on 16 vCPUs (AMD EPYC).", "r²SCAN single point with band energies, 2 runs (68 atoms, 16 k-points): 16 s (bands at 22 k-points) and 25 s (bands at 45 k-points) on 16 vCPUs (AMD EPYC).", "r²SCAN+SOC single point with band energies (68 atoms, 16 k-points, with a search for the band edges over many further k-points): 2.4 min on 16 vCPUs (AMD EPYC).", "Together these used 84 vCPU-minutes.", "Of these, the runs added for a study of the band edges with spin–orbit coupling (methods run: r²SCAN, r²SCAN+SOC) used 58 vCPU-minutes.", "A calculation may also rest on runs that weren't added for it."]}}